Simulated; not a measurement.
{"formula": "Mg2MnGa3", "space_group": "Cmcm", "property": "relaxed structure and formation energy", "method": {"name": "r²SCAN", "program": "dft", "known_error": "On magnetic metals in our tests, it missed measured formation enthalpies by 0.08 eV per atom and volumes by 2% on average. Its competing phases and elements may have used any of our builds. Put on one zero, their energies agreed within 0.13 meV per atom in nine of ten, but about one magnetic run in fifty ended in another state."}, "notes": ["A learned potential took the relaxation's first steps, and DFT finished it. No distortion of lower symmetry was looked for, except any that an order of spins or orbitals brings, so the crystal may be unstable against one.", "The hull is built from a list of measured and predicted phases of these elements, in the same method. Most of those were relaxed by a learned potential and then loosely by DFT, which in a few left the potential's cell as it was.", "In our tests the cohesive energies of 22 transition metals missed by 0.4 eV per atom on average, and a compound carries its elements' errors in proportion.", "The states at the Fermi level are averaged over about 0.1 eV.", "A label such as Ga1 counts that element's sites, in the structure's order.", "The formation energy is relative to hcp Mg, antiferromagnetic δ-Mn (lower in r²SCAN than its usual form) and α-Ga.", "Our list of phases has no other structure of this formula, so none was compared.", "The relaxed crystal is itself among the listed phases, one from the Materials Project.", "r²SCAN can give a metal moments that are too large, or that the real one lacks, and can choose the wrong order."], "structure": {"cell": {"a": 5.459, "b": 8.745, "c": 8.52}, "sites": [["Mg", "8f", 0, 0.3271, 0.0654], ["Mn", "4c", 0, 0.8411, 0.25], ["Ga", "4a", 0, 0, 0], ["Ga", "8g", 0.2344, 0.5895, 0.25]], "relaxed_in": "r²SCAN", "before_relaxation": {"source": "a calculated one from the Materials Project", "space_group": "Cmcm", "cell": {"a": 5.5, "b": 8.673, "c": 8.503}, "sites": [["Mg", "8f", 0, 0.326, 0.066], ["Mn", "4c", 0, 0.8351, 0.25], ["Ga", "4a", 0, 0, 0], ["Ga", "8g", 0.2362, 0.5837, 0.25]]}}, "values": {"formation_energy_eV_per_atom": -0.204, "energy_above_hull_meV_per_atom": 0, "cohesive_energy_eV_per_atom": 2.73, "band_gap_eV": 0.0, "states_at_fermi_level_per_eV_per_atom": 0.32, "unenhanced_sommerfeld_coefficient_mJ_per_K2_per_mol_of_atoms": 0.76, "density_g_per_cm3": 5.11, "volume_Å3_per_atom": 16.95, "magnetic_order": "antiferromagnetic", "kind_of_order_is_decided_in_this_method": true, "net_moment_μB_per_formula_unit": 0.0, "dimensions_of_bonding": 3, "is_polar": false, "nearest_neighbours_Å": {"Mn–Ga": 2.54, "Mg–Ga": 2.91}, "neighbours": {"Mg": "9 Ga at 2.91 to 3.17 Å, 3 Mn (1 at 3.06 and 2 at 3.15 Å) and 4 Mg (1 at 3.15, 1 at 3.22 and 2 at 3.24 Å)", "Mn": "6 Ga (2 at 2.54, 2 at 2.55 and 2 at 2.61 Å) and 6 Mg (2 at 3.06 and 4 at 3.15 Å) [icosahedron]", "Ga1": "2 Mn at 2.54 Å, 4 Ga at 2.69 Å and 6 Mg (2 at 2.91 and 4 at 3.17 Å) [icosahedron]", "Ga2": "2 Mn at 2.55 and 2.61 Å, 4 Ga (1 at 2.56, 2 at 2.69 and 1 at 2.90 Å) and 6 Mg (2 at 2.98 and 4 at 3.06 Å) [icosahedron]"}, "lowest_mixture_of_other_formulas": [{"formula": "MgGa", "space_group": "Cmcm", "share_of_atoms": 0.667, "formation_energy_eV_per_atom": -0.173, "structure_is_by_analogy": true}, {"formula": "MnGa", "space_group": "P4/mmm", "share_of_atoms": 0.333, "formation_energy_eV_per_atom": -0.236, "structure_is_from": "the Materials Project"}], "energy_above_that_mixture_meV_per_atom": -10}, "run_times": {"relaxation_and_ground_state": ["r²SCAN single point, 12 runs (spin-polarised): from 13 s (12 atoms, 48 k-points) to 1.9 min (12 atoms, 500 k-points) on 4 vCPUs, summing to 9.3 min.", "r²SCAN relaxation, 4 runs (12 atoms, spin-polarised): from 27 s (180 k-points, 5 steps) to 2.1 min (500 k-points, 5 steps) on 4 vCPUs, summing to 4.4 min.", "r²SCAN relaxation (24 atoms, 120 k-points, spin-polarised, 5 steps): 5 s on one H100 GPU.", "r²SCAN relaxation, 2 runs (12 atoms, spin-polarised): 38 s (180 k-points, 5 steps) and 70 s (500 k-points, 4 steps) on one H100 GPU.", "r²SCAN single point, 2 runs (12 atoms, 500 k-points, spin-polarised): 2.6 to 2.7 min each on 16 vCPUs (AMD EPYC).", "r²SCAN single point with band energies (12 atoms, 500 k-points, bands at 193 k-points, spin-polarised): 65 s on 16 vCPUs (Intel Xeon).", "Together these used 2.6 vCPU-hours and 1.9 min of an H100."]}}